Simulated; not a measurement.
{"formula": "Hg", "space_group": "P6/mmm", "property": "surface energy and work function", "of": {"face": "(1 0 -1 0)", "terminations": ["Hg, with Hg at 1.57 Å beneath it as cut", "Hg, with Hg at 1.57 Å beneath it as cut"]}, "method": {"name": "r²SCAN on a slab", "program": "dft", "known_error": "In our r²SCAN tests, work functions were 0.2 eV too low on average and up to 0.7 (37 faces of 16 crystals), and five elements' mean surface energies within 21% of measurement; compounds' are untested."}, "notes": ["The surface stress is rough: in our test on one face of a metal, it went from 0.8 to 1.9 N/m with the mesh and the thickness.", "The cut breaks 40.6 Hg–Hg (3.14 to 3.52 Å) bonds per nm², for the two new faces together.", "The slab's two sides end in the same planes, but their atoms may lie differently, so its energy and stress are their means, and any pair of numbers has one for each.", "The slab is bare and stoichiometric. A learned potential (PET-OMat) chose its cut and starting positions, from which r²SCAN relaxed it, with its middle held. A reconstruction may have been missed, and no other thickness was tried.", "The values leave out spin–orbit coupling."], "caution": "Some of these results are doubtful; see the notes after them.", "values": {"mean_surface_energy_J_per_m2": 0.25, "work_function_eV": [4.19, 4.32], "mean_tensile_surface_stress_averaged_over_directions_N_per_m": 0.0, "outer_atoms_move_out_from_slab_middle_A": [{"Hg": -0.01}, {"Hg": -0.13}]}, "measured": ["Measured on Hg (solid, R-3m): work function 4.46 eV (polycrystal, 173 K, photoemission).", "Measured on Hg (solid): work function 4.49 eV (bulk, stated for liquid or solid).", "Measured on Hg (solid, R-3m): work function 4.43 eV (polycrystal, 173 K)."], "structure": {"cell": {"a": 5.439, "c": 3.169}, "sites": [["Hg", "1a", 0, 0, 0], ["Hg", "2d", "1/3", "2/3", 0.5]], "relaxed_in": "r²SCAN", "starting_structure": "a calculated one from the Materials Project", "slab": {"atoms": 9, "thickness_A": 14.1, "surface_cell": {"a": 3.17, "b": 5.44, "gamma": 90.0}}}, "ground_state": {"method": "r²SCAN", "program": "dft", "energy_above_hull_meV_per_atom": 0, "magnetic_order": "none"}, "notes_on_the_results": {"notes": ["The atoms of so soft a crystal can stay where the learned potential left them, with forces under the limit, so the outer atoms' moves are unsure.", "Another cut of this face gives 0.25 J/m²."]}, "run_times": {"this_property": ["The learned potential PET-OMat, first guess at the structure, which DFT may not use (3 atoms): 9 s on 4 vCPUs (AMD EPYC).", "The learned potential PET-OMat, screening and relaxations of candidate slabs, 3 runs (at most 112 atoms): from 51 s (1 face) to 3.6 min (11 faces) on 16 vCPUs (AMD EPYC), summing to 5.4 min.", "r²SCAN relaxation in a fixed cell, 5 runs (cell with vacuum): from 11 s (9 atoms, 84 k-points, 4 steps) to 98 s (30 atoms, 30 k-points, 7 steps) on 16 vCPUs (AMD EPYC), summing to 3.2 min.", "r²SCAN single point, 3 runs: from 13 s (6 atoms, 1,260 k-points) to 81 s (30 atoms, 63 k-points, cell with vacuum) on 16 vCPUs (AMD EPYC), summing to 2.4 min.", "r²SCAN single point, 6 runs: from 9 s (3 atoms, 2,100 k-points) to 50 s (3 atoms, 2,646 k-points) on 4 vCPUs (AMD EPYC), summing to 3.0 min.", "Together these used 3.1 vCPU-hours.", "These runs were for 5 cuts of its faces together."]}}